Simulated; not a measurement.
{"material": "amorphous Si₂₈Sr₂₆Al₂₃Zr₂₃ oxide", "nominal_atomic_percent": {"Al": 8.76, "O": 61.9, "Si": 10.67, "Sr": 9.9, "Zr": 8.76}, "how_its_cells_were_made": "The learned potential PET-MAD-S 1.6 cooled 6 melts of about 100 atoms (starting temperature 3800 to 4400 K) at 84 to 97 K/ps, with its pressure corrected to DFT's, to 45% of their starting temperature, and then to 300 K in a few ps. VASP, in r²SCAN+rVV10 without spin, then relaxed each glass's atoms and volume at 0 K. Springs kept the hot anions from pairing. So fast a quench leaves more disorder than a real glass has, and the composition may really crystallise or unmix.", "cell": "Number 6 of 6. One cell's values scatter about the glass's.", "atoms_in_the_cell": {"Al": 8, "O": 60, "Si": 10, "Sr": 10, "Zr": 9}, "structure": {"method": "A learned potential's quench, last relaxed in r²SCAN+rVV10 by our DFT code.", "cubic_cell_side_angstrom": 11.067, "positions_angstrom": {"Al": [[1.46, 4.37, 6.96], [0.34, 2.38, 9.41], [5.82, 5.21, 2.58], [1.19, 5.12, 10.22], [5.29, 8.13, 1.9], [6.52, 5.3, 5.53], [9.7, 10.76, 3.26], [5.5, 10.91, 6.34]], "O": [[0.21, 5.73, 7.47], [0.01, 3.29, 7.89], [1.62, 7.08, 3.93], [8.82, 2.75, 0.93], [8.66, 4.52, 9.66], [5.71, 1.46, 7.09], [9.87, 1.52, 9.23], [4.3, 5.03, 3.47], [2.37, 2.81, 6.64], [8.91, 10.0, 4.63], [0.39, 6.52, 10.66], [7.95, 2.86, 7.86], [4.22, 10.58, 2.29], [2.54, 5.75, 6.27], [9.04, 6.88, 8.51], [0.77, 4.38, 5.16], [6.58, 7.8, 8.39], [6.17, 6.66, 1.65], [8.48, 8.25, 6.36], [2.37, 8.52, 8.75], [8.81, 10.27, 1.86], [0.13, 1.6, 5.69], [4.93, 5.62, 9.78], [10.12, 6.3, 4.78], [8.26, 8.95, 10.6], [0.29, 10.18, 2.76], [10.74, 9.67, 0.24], [7.01, 10.2, 6.75], [2.53, 0.67, 5.09], [3.09, 8.33, 5.8], [6.67, 1.6, 10.3], [1.27, 3.5, 2.2], [0.31, 3.62, 10.7], [4.34, 10.32, 7.51], [9.9, 4.21, 3.23], [2.46, 4.73, 8.91], [1.59, 0.45, 7.56], [0.64, 1.1, 1.1], [3.68, 2.14, 1.86], [4.35, 0.32, 10.83], [9.76, 1.42, 3.29], [6.27, 3.6, 5.79], [7.07, 5.33, 3.87], [9.4, 7.69, 1.6], [1.85, 1.75, 9.92], [9.5, 10.74, 7.16], [5.3, 6.5, 5.75], [6.36, 0.95, 2.4], [8.0, 1.58, 5.73], [4.69, 8.87, 0.39], [4.05, 7.9, 3.07], [6.38, 9.27, 2.74], [4.17, 3.12, 10.43], [5.33, 10.91, 4.62], [7.66, 5.82, 6.81], [2.64, 4.87, 0.26], [0.54, 8.71, 6.6], [2.21, 10.01, 0.89], [9.36, 3.95, 5.88], [6.15, 3.75, 1.65]], "Si": [[0.68, 10.53, 1.2], [9.22, 9.12, 0.82], [6.93, 2.41, 6.64], [10.29, 4.66, 4.75], [1.64, 1.37, 6.22], [8.5, 9.9, 6.2], [7.82, 7.31, 7.52], [3.83, 10.22, 0.72], [5.69, 10.7, 3.07], [3.73, 4.66, 10.08]], "Sr": [[0.32, 6.28, 2.01], [10.99, 8.27, 9.16], [2.88, 3.11, 4.03], [4.22, 7.02, 7.92], [3.76, 1.5, 8.58], [7.7, 2.8, 3.56], [8.15, 7.65, 3.68], [6.39, 10.08, 9.46], [7.39, 6.51, 10.57], [2.48, 9.68, 3.79]], "Zr": [[9.7, 1.67, 6.95], [2.37, 9.6, 7.22], [2.27, 2.68, 0.61], [3.65, 6.65, 4.56], [10.5, 2.65, 1.97], [8.37, 2.59, 10.09], [5.46, 2.06, 0.87], [9.4, 4.91, 7.81], [0.84, 6.96, 5.78]]}}, "density": {"method": "The volume that VASP's r²SCAN+rVV10 gave after the learned potential's quench.", "known_error": "It was 4% from the measured density (root mean square) in 45 oxide glasses and dense films.", "g_per_cm3": 3.86}, "thermal_conductivity": {"method": "Calculated by the harmonic theory of Allen and Feldman, in r²SCAN+rVV10 without spin, by our plane-wave PAW DFT code. That relaxed the cell's atoms again at its volume, to 0.003 eV/Å, and found its force constants by perturbation theory, at 500 eV and Γ. They were interpolated to 4×4×4 wavevectors, with the long-ranged forces of the Born charges. A mode's diffusivity sums its couplings to the others by the heat flux, and we gave that sum's delta function a Gaussian's standard deviation of 1.3 meV, which is four spacings of the lower half of the modes. The modes have Bose–Einstein statistics, and the structure is frozen at every temperature. Anharmonicity, the long free paths of sound waves, any electrons' heat and a film's interfaces are left out.", "known_error": "It usually reads low, and it failed its check on films. For about 55 bulk oxide glasses at room temperature, it gave a median 0.8 of the measured value, and 0.65 to 1.1 for eight in ten. About a quarter of those were measured as diffusivities, which we multiplied by our own heat capacities. For 19 oxide and nitride films the median was 0.8 too, but that range was 0.5 to 1.6, and it predicted the changes between one laboratory's films no better than assuming none. In–Zn and In–Ga–Zn oxides read 0.45 to 0.75, and no oxide of Hf or Zr could be checked. Other temperatures are nearly unchecked, and the cold values can be much lower still, as Si₃N₄'s was at 100 K.", "at_300_k_w_per_m_k": 0.661, "along_x_y_and_z_at_300_k_w_per_m_k": [0.653, 0.737, 0.593], "by_temperature_w_per_m_k": {"100 K": 0.362, "150 K": 0.478, "200 K": 0.56, "250 K": 0.618, "300 K": 0.661, "400 K": 0.717, "500 K": 0.75, "600 K": 0.771}}, "dielectric_response": {"method": "Perturbation theory in r²SCAN+rVV10 by our DFT code, on a shifted 2×2×2 mesh, with the ions' part from the harmonic modes at Γ. One soft mode can dominate that part in a cell.", "known_error": "These weren't themselves checked against measurements. In 356 oxide cells both constants were a median 2% above those of a method in VASP, whose static constant erred by about 25% against measured oxides. That one was 1.6 to 1.8 times too high for five of nine films with much La or Zr, and only 0.4 to 0.6 of the four highest measured constants, those of Nb₂O₅, SrTa₂O₆, LaLuO₃ and a bismuth borate.", "electronic_dielectric_constant": 3.04, "static_dielectric_constant": 10.9, "mean_born_charges_e": {"Al": 2.7, "O": -1.96, "Si": 3.13, "Sr": 2.5, "Zr": 4.4}}, "run_times": ["r²SCAN+rVV10 relaxation, perturbation theory with a field and Allen–Feldman sums in our DFT code (97 atoms): 490 s on 16 vCPUs (AMD EPYC)."]}